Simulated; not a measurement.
{"formula": "Na2[B(OH)4]Cl", "space_group": "P4/nmm", "property": "effective masses", "method": {"name": "r²SCAN without spin–orbit coupling or phonons, as the bare bands' conductivity masses, averaged over each edge's carriers at 300 K", "program": "The DFT code and BoltzTraP2 26.3.1", "known_error": "We have no test on bands as narrow as its holes', whose masses depend strongly on the functional, and whose real carriers often hop as small polarons, while in our tests the electrons' masses of 12 semiconductors were 8% off HSE06's."}, "notes": ["A carrier's mass is the harmonic mean over directions.", "The distance to the next band is the least at one k-point, among the states within 0.1 eV of the edge.", "The remaining notes are on the crystal's structure and ground state.", "The gap in r²SCAN is typically 20 to 30% too narrow, by our tests."], "values": {"electron_mass_mₑ": 0.5, "electron_masses_by_direction_mₑ": {"in the ab plane": 0.51, "along c": 0.5}, "electron_density_of_states_mass_mₑ": 0.5, "effective_density_of_conduction_states_at_300_K_per_cm3": 8.8e+18, "conduction_bottom_at": "Γ", "distance_to_the_next_conduction_band_eV": 1.25, "hole_mass_mₑ": 5.0, "hole_masses_by_direction_mₑ": {"in the ab plane": 3.5, "along c": 39}, "hole_density_of_states_mass_mₑ": 6.7, "effective_density_of_valence_states_at_300_K_per_cm3": 4.4e+20, "valence_top_at": "Γ", "distance_to_the_next_valence_band_eV": 0.16}, "structure": {"origin_choice": 2, "cell": {"a": 7.222, "c": 4.799}, "sites": [["Na", "4d", 0, 0, 0], ["H", "8i", 0.25, 0.0195, 0.4348], ["B", "2b", 0.75, 0.25, 0.5], ["O", "8i", 0.25, 0.5871, 0.3125], ["Cl", "2c", 0.25, 0.25, 0.7627]], "relaxed_in": "r²SCAN", "starting_structure": "a measured one from the Crystallography Open Database"}, "ground_state": {"method": "r²SCAN", "program": "dft", "energy_above_hull_meV_per_atom": 0, "magnetic_order": "none"}, "run_times": {"this_property": ["r²SCAN single point with band energies, 5 runs (24 atoms, 48 k-points): from 7 s (bands at 33 k-points) to 16 s (bands at 320 k-points) on 16 vCPUs (AMD EPYC), summing to 56 s.", "r²SCAN single point with band energies (24 atoms, 48 k-points, bands at 3 k-points): 8 s on 4 vCPUs (AMD EPYC).", "BoltzTraP2, band interpolation and Boltzmann transport (24 atoms, 3 bands, 283 irreducible k-points): 6 s on 4 vCPUs (AMD EPYC).", "Together these used 16 vCPU-minutes."]}}